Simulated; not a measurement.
{"material": "amorphous Ge₁O₁.₇₁N₀.₁₉ on Si", "family": "amorphous insulators on silicon, germanium and other cubic channels", "design": {"channel": "Si", "host": "Ge", "guest": null, "share": 0.1, "nitrogen": 0.1}, "what": "one periodic stack of amorphous Ge₁O₁.₇₁N₀.₁₉ and Si(001), with two interfaces", "formula": "Ge44N10O89Si88", "method": "A stack is periodic, with two abrupt interfaces on Si(001), and has no native oxide, interlayer, hydrogen or fixed charge. The insulator has just enough extra anions to take the electrons of the faces' cut bonds. The insulator was melted and quenched between the faces by the learned potential PET-MAD, with every mass set to 25 u, under restraints that keep the channel whole, its back bonds free of anions, the anions apart and the film unpolarised. Then r²SCAN relaxed it for up to about eight steps at one k-point, with the channel's inner planes held, and lined up the two sides by the potentials at their atoms. The insulator's edges are medians over 6 cells of the glass alone, which PET-MAD quenched and r²SCAN relaxed. They are from PBE0 with 1/ε∞ of exact exchange, in one snapshot of PET-MAD's zero-point and 300 K vibrations. The channel's edges are HSE06's at r²SCAN's lattice, with the valence edge raised as spin–orbit coupling raises r²SCAN's. The code is our DFT code, but for the channel's lattice and spin–orbit shift and the glass's ε∞, which are VASP's.", "check_against_measurements": {"summary": "This method failed its check, against internal photoemission from one group on 12 channels and photoemission from seven groups on silicon. Between channels, a change in the insulator's conduction edge over the channel's valence edge was 0.68 eV off (root mean square), where 0.5 was allowed and predicting no change gives 0.70. A change of insulator was 0.69 eV off for electrons, against 0.64, and 0.87 for holes, against 0.92. Without silica, both were about twice as far off as predicting no change. Against internal photoemission, the conduction edges of insulators other than silica lay 0.5 eV too low on silicon, on average, and 0.5 eV too high on germanium. Barriers for holes were 0.7 eV too high on average, and Al₂O₃'s and HfO₂'s on silicon 0.9 to 2.3 eV too high. Nine of the alloy channels weren't compared, SiGe among them. The channel's gap, which the barrier for electrons subtracts, is unchecked, as are the density, the permittivity and the bonds.", "properties": {}}, "caveats": ["The potential feels no long-range field, and it sets where the ions near the interface end up, and so the interface's dipole. Melting eight pairs again in r²SCAN moved their mean barriers by up to 0.7 eV, and the standard errors leave that out.", "A stack has a gap if r²SCAN gives it over 0.3 eV at its one k-point. The others are averaged in, and the mean is unsound if they are the majority.", "By our own rule, a cell is partly crystallised if its cations' strongest Bragg peak is over half a perfect crystal's. Glassy ones have 0.15 to 0.4 of it, and some lie between.", "The hybrid's gaps of these glasses can miss those of real films by about 2 eV either way. Silica's is 9.9 eV against a measured 8.9 (Afanas'ev and Stesmans, 2000)."], "this_stack": {"electron_barrier_ev": null, "hole_barrier_ev": null, "r2scan_gap_at_one_k_point_ev": 0.091}, "mean_of_all_stacks": {"electron_barrier_ev": null, "hole_barrier_ev": null, "percent_with_a_gap": 40.0}, "partly_crystallised": false, "strongest_bragg_peak_of_the_cations": 0.193, "mean_atom_of_the_channel_faces": {"bonds_to_insulator_anions": 2.375, "bonds_to_insulator_cations": 0.062, "bonds_along_the_face": 0.0, "share_with_under_four_bonds": 0.062}, "largest_force_left_ev_angstrom": 0.787, "quench_ps": 14.7, "structure_from_learned_potential": {"lattice_angstrom": [[10.88, 0.0, 0.0], [0.0, 10.88, 0.0], [0.0, 0.0, 33.351]], "sites_fractional": [["Si", 0.0003, 0.0025, 0.4011], ["Si", 0.168, 0.2289, 0.4314], ["Si", 0.9767, 0.4973, 0.4083], ["Si", 0.3214, 0.7768, 0.4222], ["Si", 0.3986, 0.0604, 0.4315], ["Si", 0.7993, 0.2618, 0.4131], ["Si", 0.4761, 0.5879, 0.4225], ["Si", 0.7104, 0.7308, 0.4083], ["Si", 0.1295, 0.3726, 0.3742], ["Si", 0.4397, 0.0683, 0.3639], ["Si", 0.1322, 0.8758, 0.3653], ["Si", 0.3696, 0.6449, 0.3649], ["Si", 0.6421, 0.3565, 0.3717], ["Si", 0.8736, 0.1271, 0.3622], ["Si", 0.6034, 0.8944, 0.3658], ["Si", 0.8668, 0.6351, 0.3669], ["Si", 0.0066, 0.2559, 0.3268], ["Si", 0.2594, 0.0003, 0.3272], ["Si", 0.0016, 0.7527, 0.3266], ["Si", 0.2492, 0.4991, 0.3294], ["Si", 0.5091, 0.246, 0.3292], ["Si", 0.7462, 0.9983, 0.3253], ["Si", 0.5031, 0.754, 0.3242], ["Si", 0.7477, 0.4963, 0.3282], ["Si", 0.125, 0.125, 0.2854], ["Si", 0.375, 0.375, 0.2854], ["Si", 0.125, 0.625, 0.2854], ["Si", 0.375, 0.875, 0.2854], ["Si", 0.625, 0.125, 0.2854], ["Si", 0.875, 0.375, 0.2854], ["Si", 0.625, 0.625, 0.2854], ["Si", 0.875, 0.875, 0.2854], ["Si", 0.0, 0.0, 0.2447], ["Si", 0.25, 0.25, 0.2447], ["Si", 0.0, 0.5, 0.2447], ["Si", 0.25, 0.75, 0.2447], ["Si", 0.5, 0.0, 0.2447], ["Si", 0.75, 0.25, 0.2447], ["Si", 0.5, 0.5, 0.2447], ["Si", 0.75, 0.75, 0.2447], ["Si", 0.125, 0.375, 0.2039], ["Si", 0.375, 0.125, 0.2039], ["Si", 0.125, 0.875, 0.2039], ["Si", 0.375, 0.625, 0.2039], ["Si", 0.625, 0.375, 0.2039], ["Si", 0.875, 0.125, 0.2039], ["Si", 0.625, 0.875, 0.2039], ["Si", 0.875, 0.625, 0.2039], ["Si", 0.0, 0.25, 0.1631], ["Si", 0.25, 0.0, 0.1631], ["Si", 0.0, 0.75, 0.1631], ["Si", 0.25, 0.5, 0.1631], ["Si", 0.5, 0.25, 0.1631], ["Si", 0.75, 0.0, 0.1631], ["Si", 0.5, 0.75, 0.1631], ["Si", 0.75, 0.5, 0.1631], ["Si", 0.125, 0.125, 0.1223], ["Si", 0.375, 0.375, 0.1223], ["Si", 0.125, 0.625, 0.1223], ["Si", 0.375, 0.875, 0.1223], ["Si", 0.625, 0.125, 0.1223], ["Si", 0.875, 0.375, 0.1223], ["Si", 0.625, 0.625, 0.1223], ["Si", 0.875, 0.875, 0.1223], ["Si", 0.9975, 0.0091, 0.0791], ["Si", 0.2485, 0.2543, 0.082], ["Si", 0.9971, 0.5005, 0.0834], ["Si", 0.2463, 0.7624, 0.08], ["Si", 0.5036, 0.9988, 0.0815], ["Si", 0.7515, 0.2475, 0.0791], ["Si", 0.4893, 0.5048, 0.081], ["Si", 0.7493, 0.7515, 0.0843], ["Si", 0.1319, 0.3934, 0.0429], ["Si", 0.4, 0.1512, 0.0469], ["Si", 0.1251, 0.8911, 0.0365], ["Si", 0.3685, 0.6394, 0.0388], ["Si", 0.6128, 0.3716, 0.0431], ["Si", 0.8846, 0.1377, 0.033], ["Si", 0.6414, 0.8812, 0.0421], ["Si", 0.8672, 0.6218, 0.045], ["Si", 0.0328, 0.2769, 0.9947], ["Si", 0.1728, 0.0248, 0.9773], ["Si", 0.9888, 0.7479, 0.0056], ["Si", 0.2011, 0.5566, 0.0009], ["Si", 0.4913, 0.2673, 0.9934], ["Si", 0.7953, 0.9636, 0.9968], ["Si", 0.5295, 0.7403, 0.0048], ["Si", 0.7191, 0.5199, 0.0047], ["Ge", 0.3811, 0.6797, 0.8912], ["O", 0.4907, 0.7496, 0.8607], ["O", 0.9118, 0.6217, 0.921], ["O", 0.1648, 0.3145, 0.5561], ["O", 0.5523, 0.3343, 0.5732], ["Ge", 0.0945, 0.42, 0.525], ["N", 0.5306, 0.9854, 0.903], ["O", 0.0051, 0.7307, 0.6176], ["Ge", 0.117, 0.8439, 0.6138], ["N", 0.0757, 0.6371, 0.9802], ["Ge", 0.4585, 0.0044, 0.7922], ["O", 0.7472, 0.0631, 0.8506], ["Ge", 0.2024, 0.8996, 0.7735], ["O", 0.9471, 0.1451, 0.8926], ["O", 0.9342, 0.0658, 0.7964], ["O", 0.8228, 0.8383, 0.8082], ["O", 0.0892, 0.964, 0.6459], ["O", 0.6812, 0.4877, 0.886], ["O", 0.8113, 0.2917, 0.5847], ["O", 0.4247, 0.7037, 0.45], ["Ge", 0.5793, 0.4918, 0.5603], ["Ge", 0.8803, 0.1179, 0.746], ["Ge", 0.9927, 0.5559, 0.7338], ["Ge", 0.3782, 0.435, 0.9419], ["O", 0.6785, 0.2398, 0.7208], ["O", 0.0942, 0.2977, 0.4691], ["O", 0.0575, 0.2684, 0.819], ["O", 0.9105, 0.9302, 0.4322], ["O", 0.6942, 0.4081, 0.6686], ["O", 0.4474, 0.3096, 0.7597], ["O", 0.3598, 0.34, 0.9863], ["O", 0.5478, 0.1423, 0.9723], ["O", 0.5147, 0.5754, 0.721], ["O", 0.725, 0.7865, 0.8876], ["O", 0.4656, 0.5571, 0.5309], ["Ge", 0.2374, 0.536, 0.6739], ["O", 0.3165, 0.0188, 0.9626], ["O", 0.1009, 0.8189, 0.804], ["Ge", 0.8144, 0.2016, 0.8682], ["O", 0.5468, 0.3252, 0.8384], ["Ge", 0.1125, 0.6555, 0.4763], ["N", 0.6342, 0.0765, 0.5905], ["O", 0.8513, 0.9259, 0.5173], ["O", 0.403, 0.1263, 0.8213], ["O", 0.7312, 0.4677, 0.7568], ["O", 0.721, 0.4894, 0.5346], ["Ge", 0.4068, 0.9172, 0.9348], ["O", 0.4903, 0.8225, 0.9668], ["N", 0.2056, 0.532, 0.5022], ["O", 0.939, 0.3363, 0.5177], ["O", 0.3448, 0.9199, 0.4344], ["Ge", 0.1123, 0.9987, 0.6961], ["O", 0.1412, 0.5731, 0.7149], ["O", 0.281, 0.3683, 0.8211], ["O", 0.4719, 0.8116, 0.6763], ["O", 0.1897, 0.727, 0.4374], ["O", 0.8891, 0.8479, 0.9863], ["Ge", 0.6799, 0.3861, 0.926], ["O", 0.3326, 0.3581, 0.8984], ["O", 0.4791, 0.8622, 0.5848], ["O", 0.9638, 0.0344, 0.7112], ["N", 0.7079, 0.2302, 0.9091], ["Ge", 0.8529, 0.4285, 0.5569], ["O", 0.5373, 0.3688, 0.9506], ["O", 0.8821, 0.3849, 0.419], ["O", 0.0393, 0.0835, 0.5103], ["O", 0.086, 0.9725, 0.9418], ["O", 0.8258, 0.1914, 0.4575], ["Ge", 0.6231, 0.5865, 0.762], ["Ge", 0.5786, 0.7133, 0.6994], ["Ge", 0.0397, 0.5241, 0.9356], ["O", 0.2591, 0.2361, 0.6219], ["O", 0.2257, 0.1138, 0.6965], ["Ge", 0.7788, 0.3752, 0.715], ["O", 0.6222, 0.61, 0.4161], ["O", 0.0033, 0.5609, 0.4524], ["O", 0.4365, 0.4676, 0.449], ["Ge", 0.9638, 0.2039, 0.4852], ["O", 0.1139, 0.9141, 0.5669], ["N", 0.2938, 0.1631, 0.4523], ["Ge", 0.7129, 0.5435, 0.642], ["Ge", 0.0261, 0.0035, 0.8948], ["O", 0.0019, 0.3762, 0.9588], ["O", 0.8975, 0.4885, 0.6981], ["O", 0.8468, 0.5289, 0.6117], ["O", 0.5934, 0.5651, 0.6064], ["O", 0.3554, 0.8805, 0.7892], ["O", 0.177, 0.0613, 0.7763], ["O", 0.768, 0.4484, 0.9647], ["O", 0.2303, 0.5031, 0.9553], ["Ge", 0.2382, 0.4448, 0.866], ["Ge", 0.3905, 0.1756, 0.4975], ["O", 0.3837, 0.0893, 0.5429], ["O", 0.4578, 0.2192, 0.6787], ["Ge", 0.9358, 0.3462, 0.7938], ["Ge", 0.6694, 0.4295, 0.8366], ["Ge", 0.4023, 0.8497, 0.6311], ["O", 0.4946, 0.0569, 0.7443], ["O", 0.1215, 0.4992, 0.6334], ["Ge", 0.0068, 0.5736, 0.6069], ["N", 0.9934, 0.5221, 0.5551], ["O", 0.3839, 0.0184, 0.6291], ["Ge", 0.0143, 0.9295, 0.5267], ["Ge", 0.8767, 0.7282, 0.8833], ["O", 0.6242, 0.6301, 0.9919], ["O", 0.1759, 0.873, 0.7222], ["O", 0.0025, 0.487, 0.7819], ["Ge", 0.8762, 0.8351, 0.4732], ["O", 0.2606, 0.7754, 0.6261], ["O", 0.7418, 0.0397, 0.7569], ["N", 0.813, 0.3335, 0.8325], ["O", 0.9255, 0.651, 0.8393], ["Ge", 0.5966, 0.8649, 0.8693], ["O", 0.3866, 0.3271, 0.5142], ["O", 0.6476, 0.7445, 0.7471], ["O", 0.4422, 0.5816, 0.928], ["O", 0.61, 0.5652, 0.8137], ["O", 0.9602, 0.8663, 0.8814], ["N", 0.0204, 0.7813, 0.4973], ["O", 0.1325, 0.1679, 0.9829], ["Ge", 0.4835, 0.026, 0.579], ["Ge", 0.5241, 0.2088, 0.7266], ["O", 0.5936, 0.9314, 0.8167], ["Ge", 0.3681, 0.4795, 0.4968], ["O", 0.7532, 0.7531, 0.4556], ["Ge", 0.2826, 0.3696, 0.591], ["Ge", 0.6336, 0.094, 0.9308], ["O", 0.069, 0.1152, 0.426], ["Ge", 0.7626, 0.9826, 0.8052], ["O", 0.7025, 0.684, 0.6671], ["O", 0.2871, 0.5979, 0.8589], ["Ge", 0.328, 0.1513, 0.6586], ["Ge", 0.0834, 0.1122, 0.8153], ["Ge", 0.9546, 0.7495, 0.7986], ["O", 0.1384, 0.0375, 0.8579], ["O", 0.7497, 0.0034, 0.9521], ["O", 0.9388, 0.7014, 0.7491], ["N", 0.9025, 0.2803, 0.7439], ["O", 0.5006, 0.0918, 0.4679], ["O", 0.3073, 0.8116, 0.9115], ["Ge", 0.4163, 0.2863, 0.8108], ["O", 0.0912, 0.4678, 0.8872], ["Ge", 0.6658, 0.2292, 0.5844]]}, "structure_after_r2scan": {"lattice_angstrom": [[10.88, 0.0, 0.0], [0.0, 10.88, 0.0], [0.0, 0.0, 33.351]], "sites_fractional": [["Si", 0.0014, 0.0069, 0.3978], ["Si", 0.1537, 0.2432, 0.4283], ["Si", 0.9612, 0.5067, 0.4069], ["Si", 0.2745, 0.8265, 0.4224], ["Si", 0.3773, 0.082, 0.4328], ["Si", 0.7827, 0.2732, 0.4107], ["Si", 0.4538, 0.6307, 0.4217], ["Si", 0.6993, 0.7445, 0.408], ["Si", 0.1142, 0.3804, 0.3724], ["Si", 0.4348, 0.069, 0.3653], ["Si", 0.1425, 0.8715, 0.3665], ["Si", 0.3968, 0.592, 0.3582], ["Si", 0.6093, 0.3828, 0.3708], ["Si", 0.8651, 0.1303, 0.362], ["Si", 0.5966, 0.8976, 0.3656], ["Si", 0.8541, 0.6428, 0.3659], ["Si", 0.001, 0.2547, 0.3261], ["Si", 0.26, 0.0019, 0.3268], ["Si", 0.0021, 0.7512, 0.3274], ["Si", 0.2419, 0.49, 0.3271], ["Si", 0.5052, 0.2457, 0.3286], ["Si", 0.7433, 0.9972, 0.3249], ["Si", 0.4989, 0.749, 0.3245], ["Si", 0.7433, 0.4966, 0.3273], ["Si", 0.125, 0.125, 0.2854], ["Si", 0.375, 0.375, 0.2854], ["Si", 0.125, 0.625, 0.2854], ["Si", 0.375, 0.875, 0.2854], ["Si", 0.625, 0.125, 0.2854], ["Si", 0.875, 0.375, 0.2854], ["Si", 0.625, 0.625, 0.2854], ["Si", 0.875, 0.875, 0.2854], ["Si", 0.0, 0.0, 0.2447], ["Si", 0.25, 0.25, 0.2447], ["Si", 0.0, 0.5, 0.2447], ["Si", 0.25, 0.75, 0.2447], ["Si", 0.5, 0.0, 0.2447], ["Si", 0.75, 0.25, 0.2447], ["Si", 0.5, 0.5, 0.2447], ["Si", 0.75, 0.75, 0.2447], ["Si", 0.125, 0.375, 0.2039], ["Si", 0.375, 0.125, 0.2039], ["Si", 0.125, 0.875, 0.2039], ["Si", 0.375, 0.625, 0.2039], ["Si", 0.625, 0.375, 0.2039], ["Si", 0.875, 0.125, 0.2039], ["Si", 0.625, 0.875, 0.2039], ["Si", 0.875, 0.625, 0.2039], ["Si", 0.0, 0.25, 0.1631], ["Si", 0.25, 0.0, 0.1631], ["Si", 0.0, 0.75, 0.1631], ["Si", 0.25, 0.5, 0.1631], ["Si", 0.5, 0.25, 0.1631], ["Si", 0.75, 0.0, 0.1631], ["Si", 0.5, 0.75, 0.1631], ["Si", 0.75, 0.5, 0.1631], ["Si", 0.125, 0.125, 0.1223], ["Si", 0.375, 0.375, 0.1223], ["Si", 0.125, 0.625, 0.1223], ["Si", 0.375, 0.875, 0.1223], ["Si", 0.625, 0.125, 0.1223], ["Si", 0.875, 0.375, 0.1223], ["Si", 0.625, 0.625, 0.1223], ["Si", 0.875, 0.875, 0.1223], ["Si", 0.996, 0.0096, 0.0789], ["Si", 0.245, 0.2554, 0.0825], ["Si", 0.9956, 0.501, 0.0834], ["Si", 0.2466, 0.7618, 0.0797], ["Si", 0.5026, 0.9973, 0.0817], ["Si", 0.7493, 0.248, 0.079], ["Si", 0.4886, 0.5035, 0.0809], ["Si", 0.748, 0.7514, 0.0841], ["Si", 0.1279, 0.3913, 0.0426], ["Si", 0.391, 0.1446, 0.0477], ["Si", 0.1207, 0.8883, 0.0367], ["Si", 0.3656, 0.6353, 0.0384], ["Si", 0.6109, 0.3713, 0.0425], ["Si", 0.8789, 0.1352, 0.0326], ["Si", 0.637, 0.879, 0.0417], ["Si", 0.8641, 0.6204, 0.0449], ["Si", 0.0265, 0.2726, 0.9957], ["Si", 0.1622, 0.0198, 0.9777], ["Si", 0.9835, 0.7464, 0.0058], ["Si", 0.1955, 0.5539, 0.0007], ["Si", 0.4827, 0.2612, 0.9958], ["Si", 0.7898, 0.9601, 0.9968], ["Si", 0.5261, 0.7363, 0.005], ["Si", 0.7158, 0.5191, 0.005], ["Ge", 0.3693, 0.6716, 0.8928], ["O", 0.4755, 0.7439, 0.8613], ["O", 0.9028, 0.6196, 0.9218], ["O", 0.1597, 0.3208, 0.5559], ["O", 0.5203, 0.3355, 0.5819], ["Ge", 0.0701, 0.4271, 0.5315], ["N", 0.5181, 0.9797, 0.9046], ["O", 0.9776, 0.7507, 0.6044], ["Ge", 0.0903, 0.8603, 0.612], ["N", 0.0696, 0.6347, 0.9801], ["Ge", 0.4369, 0.9961, 0.7924], ["O", 0.7306, 0.0525, 0.854], ["Ge", 0.178, 0.8981, 0.7713], ["O", 0.9377, 0.1409, 0.8904], ["O", 0.9084, 0.0624, 0.7972], ["O", 0.7982, 0.8333, 0.8058], ["O", 0.0406, 0.9672, 0.6465], ["O", 0.6704, 0.4799, 0.8869], ["O", 0.7831, 0.2982, 0.5893], ["O", 0.4172, 0.7775, 0.4253], ["Ge", 0.5492, 0.4854, 0.5665], ["Ge", 0.8464, 0.1177, 0.7474], ["Ge", 0.9716, 0.5504, 0.7346], ["Ge", 0.3698, 0.4275, 0.9431], ["O", 0.6533, 0.2361, 0.7173], ["O", 0.0684, 0.3065, 0.4634], ["O", 0.037, 0.2635, 0.8175], ["O", 0.9168, 0.9311, 0.4295], ["O", 0.6649, 0.4212, 0.6718], ["O", 0.4489, 0.3077, 0.7673], ["O", 0.3509, 0.3341, 0.9873], ["O", 0.5364, 0.1357, 0.9736], ["O", 0.4799, 0.5659, 0.7213], ["O", 0.7094, 0.7789, 0.8872], ["O", 0.4333, 0.5689, 0.5409], ["Ge", 0.2105, 0.5641, 0.673], ["O", 0.3056, 0.0141, 0.9629], ["O", 0.0779, 0.8143, 0.8015], ["Ge", 0.7984, 0.1938, 0.8696], ["O", 0.5287, 0.3056, 0.8461], ["Ge", 0.095, 0.6615, 0.4789], ["N", 0.6186, 0.0819, 0.5867], ["O", 0.8426, 0.946, 0.5143], ["O", 0.3791, 0.1141, 0.8228], ["O", 0.7041, 0.4681, 0.7571], ["O", 0.6876, 0.4876, 0.5376], ["Ge", 0.395, 0.9104, 0.936], ["O", 0.4818, 0.8146, 0.9666], ["N", 0.1757, 0.5369, 0.5065], ["O", 0.9235, 0.3362, 0.5188], ["O", 0.2891, 0.9618, 0.4423], ["Ge", 0.0706, 0.0034, 0.6961], ["O", 0.1217, 0.5712, 0.7177], ["O", 0.2638, 0.3575, 0.8238], ["O", 0.4339, 0.8017, 0.6772], ["O", 0.206, 0.7205, 0.4473], ["O", 0.8846, 0.8456, 0.9857], ["Ge", 0.6717, 0.3811, 0.9278], ["O", 0.3185, 0.3497, 0.9003], ["O", 0.4301, 0.8833, 0.5857], ["O", 0.9208, 0.0251, 0.713], ["N", 0.6992, 0.2241, 0.9117], ["Ge", 0.8193, 0.4186, 0.5584], ["O", 0.5288, 0.3624, 0.952], ["O", 0.8644, 0.3968, 0.4178], ["O", 0.0329, 0.0939, 0.5046], ["O", 0.0755, 0.9674, 0.9417], ["O", 0.8135, 0.1987, 0.4543], ["Ge", 0.5831, 0.573, 0.7638], ["Ge", 0.539, 0.711, 0.7031], ["Ge", 0.0301, 0.5199, 0.9371], ["O", 0.2295, 0.2379, 0.6249], ["O", 0.1636, 0.1338, 0.6981], ["Ge", 0.7529, 0.3766, 0.7152], ["O", 0.6029, 0.6342, 0.4191], ["O", 0.9898, 0.5788, 0.4492], ["O", 0.4034, 0.5436, 0.4567], ["Ge", 0.9471, 0.2142, 0.4836], ["O", 0.0982, 0.9441, 0.5672], ["N", 0.2902, 0.2057, 0.4488], ["Ge", 0.6833, 0.5579, 0.6456], ["Ge", 0.0131, 0.9974, 0.8951], ["O", 0.9935, 0.3699, 0.9593], ["O", 0.8778, 0.4817, 0.6991], ["O", 0.8158, 0.5549, 0.6165], ["O", 0.5654, 0.5747, 0.6101], ["O", 0.3316, 0.8751, 0.786], ["O", 0.1515, 0.0581, 0.776], ["O", 0.7638, 0.4478, 0.9645], ["O", 0.2221, 0.4999, 0.9549], ["Ge", 0.2235, 0.4373, 0.8684], ["Ge", 0.3738, 0.1975, 0.4977], ["O", 0.3607, 0.1079, 0.5419], ["O", 0.4058, 0.2394, 0.6879], ["Ge", 0.9125, 0.3416, 0.7943], ["Ge", 0.6459, 0.4152, 0.839], ["Ge", 0.3699, 0.87, 0.6341], ["O", 0.468, 0.0552, 0.7448], ["O", 0.0894, 0.532, 0.6358], ["Ge", 0.9703, 0.5911, 0.6075], ["N", 0.9584, 0.516, 0.5593], ["O", 0.3442, 0.0218, 0.6464], ["Ge", 0.0044, 0.9455, 0.5255], ["Ge", 0.8621, 0.7234, 0.8842], ["O", 0.6219, 0.6286, 0.9906], ["O", 0.1457, 0.8789, 0.7199], ["O", 0.9791, 0.4819, 0.7827], ["Ge", 0.8693, 0.8495, 0.472], ["O", 0.228, 0.7912, 0.6278], ["O", 0.7079, 0.0465, 0.7615], ["N", 0.79, 0.3216, 0.8325], ["O", 0.9066, 0.6492, 0.8394], ["Ge", 0.5801, 0.8599, 0.8708], ["O", 0.3926, 0.3504, 0.5112], ["O", 0.5988, 0.7352, 0.7527], ["O", 0.4363, 0.5719, 0.9279], ["O", 0.5711, 0.5398, 0.8151], ["O", 0.9421, 0.8634, 0.8809], ["N", 0.0096, 0.7937, 0.4974], ["O", 0.1252, 0.1639, 0.9825], ["Ge", 0.4863, 0.0262, 0.5656], ["Ge", 0.5008, 0.2087, 0.729], ["O", 0.572, 0.9277, 0.8182], ["Ge", 0.3435, 0.5021, 0.503], ["O", 0.7432, 0.7733, 0.4544], ["Ge", 0.2673, 0.3704, 0.5964], ["Ge", 0.6219, 0.0876, 0.9323], ["O", 0.0777, 0.1169, 0.4201], ["Ge", 0.7417, 0.979, 0.8075], ["O", 0.6708, 0.6926, 0.6736], ["O", 0.2742, 0.5895, 0.8607], ["Ge", 0.2869, 0.1587, 0.6653], ["Ge", 0.0598, 0.1067, 0.8156], ["Ge", 0.931, 0.7457, 0.798], ["O", 0.1207, 0.0285, 0.8567], ["O", 0.7413, 0.9968, 0.9519], ["O", 0.9131, 0.6946, 0.7491], ["N", 0.8713, 0.2783, 0.745], ["O", 0.4801, 0.1031, 0.4689], ["O", 0.2955, 0.8039, 0.913], ["Ge", 0.4, 0.2745, 0.8164], ["O", 0.0753, 0.4619, 0.8882], ["Ge", 0.6347, 0.2343, 0.6096]]}, "definitions": "The barrier for holes is the channel's valence edge less the insulator's, and that for electrons is the insulator's conduction edge less the channel's. By our own rule, the glass's valence edge passes over one filled level for every 20 anions, which in oxides usually puts it 0.2 to 0.7 eV under the highest, and with nitrogen can put it further. Its conduction edge passes over up to as many empty levels that are spread over fewer than ten atoms.", "notes_on_the_results": {"why_null": "Most of this design's stacks have no gap, so charge can cross their interfaces and pin the line-up. The mean barriers are left null, as are those of each stack with no gap."}, "run_times": ["r²SCAN and HSE06 on the channel's crystal in our DFT code (8 atoms): 26 s on 16 vCPUs (Intel Xeon).", "melt, quench and vibrations of the glass with PET-MAD, 6 runs (116 atoms): 1,190 to 2,680 s each on 4 vCPUs (AMD EPYC, Intel Xeon).", "r²SCAN relaxation of the glass in our DFT code, 6 runs (116 atoms): 173 to 667 s each on 16 vCPUs (AMD EPYC).", "levels of the glass in our DFT code, once with HSE06 and twice with dielectric-dependent PBE0, 6 runs (116 atoms): 464 to 934 s each on 16 vCPUs (AMD EPYC).", "melt and quench of the insulator on the channel with PET-MAD, 10 runs (231 atoms): 1,134 to 1,580 s each on 16 vCPUs (AMD EPYC).", "r²SCAN relaxation of the stack in our DFT code, 10 runs (231 atoms): 159 to 638 s each on 16 vCPUs (AMD EPYC, Intel Xeon)."]}